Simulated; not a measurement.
{"formula": "PBr7", "space_group": "Pnma", "property": "band gap under pressure", "method": {"name": "r²SCAN+rVV10, from cells of slightly less and more volume with the shape and atoms relaxed, at 0 K", "program": "dft", "known_error": "In our tests of r²SCAN on nine mostly stiff crystals without moments, the gap's dE/d ln V was on average 1.0 eV from the measured one and its dE/dP 7 meV per GPa, though a soft crystal's error per GPa can be many times that."}, "notes": ["Its molecules, chains or layers are only weakly bound to one another, so the modulus, and any slope per GPa, is rough.", "The remaining notes are on the crystal's structure and ground state.", "The gap of a halide in r²SCAN+rVV10 is typically 25 to 35% too narrow, by our tests."], "structure": {"cell": {"a": 9.432, "b": 7.595, "c": 14.328}, "sites": [["P", "4c", 0.1124, 0.25, 0.153], ["Br", "4c", 0.0708, 0.25, 0.3017], ["Br", "4c", 0.065, 0.25, 0.5232], ["Br", "4c", 0.0848, 0.25, 0.7985], ["Br", "4c", 0.3121, 0.25, 0.8766], ["Br", "4c", 0.4137, 0.25, 0.4223], ["Br", "8d", 0.2369, 0.0226, 0.1133]], "relaxed_in": "r²SCAN+rVV10", "starting_structure": "a measured one from the Crystallography Open Database"}, "values": {"gap_slope_with_pressure_meV_per_GPa": -197, "gap_slope_with_log_volume_eV": 2.13, "least_direct_gap_slope_with_log_volume_eV": 2.09, "hydrostatic_bulk_modulus_GPa": 10.8}, "ground_state": {"method": "r²SCAN+rVV10", "program": "dft", "energy_above_hull_meV_per_atom": 0, "band_gap_eV": 1.72, "magnetic_order": "none"}, "notes_on_the_results": {"notes": ["With 2% less and more volume (steps of 0.02 in ln V), and the shape and atoms relaxed, the pressure changes by +0.23 and −0.20 GPa, which is a bulk modulus of 10.8 GPa. Each 1% of volume changes a by −0.20%, b by 0.76% and c by 0.44%.", "The r²SCAN+rVV10 gap changes by −46 meV when squeezed and by +39 meV when stretched, so dE/d ln V is 2.13 eV and dE/dP is −197.5 meV per GPa.", "The least direct gap changes by −45 meV when squeezed and by +39 meV when stretched, so its dE/d ln V is 2.09 eV and its dE/dP is −193.6 meV per GPa.", "The remaining notes are on the crystal's structure and ground state.", "Its volume ends 6% smaller than in the measured structure from which it began. The calculation leaves out thermal and zero-point expansion."]}, "run_times": {"this_property": ["r²SCAN+rVV10 relaxation in a fixed cell, 8 runs (32 atoms, 36 k-points): from 15 s (1 step) to 59 s (7 steps) on 16 vCPUs (AMD EPYC), summing to 4.9 min.", "r²SCAN+rVV10 single point with band energies, 3 runs (32 atoms, 12 k-points): from 11 s to 21 s (both of those: bands at 19 k-points) on 16 vCPUs (AMD EPYC), summing to 47 s.", "Together these used 90 vCPU-minutes."]}}